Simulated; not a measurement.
{"formula": "MnCO3", "space_group": "P2/c", "property": "phonon spectrum", "method": {"name": "harmonic phonons by finite displacements in r²SCAN+U", "program": "The DFT code for the forces and phonopy 4.13 for the interpolation, with our own scripts for the force constants and sums", "known_error": "In our tests of r²SCAN on magnetic insulators, mostly with a U, the highest optical frequency at Γ, without any longitudinal shift, was typically 1% from the measured one and at worst 35% (17 crystals), and the entropy, which lacks the spins' part, up to 22% too low (4)."}, "notes": ["The force constants are from frozen waves at 8 distinct wavevectors, on a superlattice that is at least 7 Å across.", "The LO–TO splitting is from Born charges and ε∞ found by perturbation theory with PBEsol+U, on the crystal as relaxed in PBEsol+U, with a U of 3.9 eV on Mn, so the longitudinal modes and the highest frequency are less sure than the rest.", "The optical frequencies at Γ are without the shift of the longitudinal modes.", "On a superlattice under 10 Å across the displacements may be off by 5% or more, since it has few of the long waves on which they rest.", "The sums over the modes are given whether or not the crystal survives to each temperature, and leave out anharmonicity, thermal expansion and the spins' part.", "An instability between the calculated wavevectors could be missed, as could a weak one to a uniform strain.", "The Debye temperature is that of a Debye spectrum with the same mean frequency, and can lie far from the usual one, which rests on the sound waves.", "The dispersion's lines are in the reciprocal axes of the conventional cell, and run from Γ up to the wave that doubles the primitive cell. A point with * is interpolated, which is least sure for the lowest branches, and can make a real mode imaginary. At ζ = 0 the longitudinal modes have their shift for that direction. On a superlattice under 10 Å across, a low mode with * can be off by half or more, as one was in our test of HfVGe.", "Wavevectors q are in the reciprocal axes of the conventional cell.", "The remaining notes are on the crystal's structure and ground state.", "A real form can lie above another if it is made at high pressure or temperature. DFT can also misrank two forms, as r²SCAN puts rutile above anatase, and hcp Co above bcc.", "In our tests on oxides of divalent Mn or Ni, the gap in r²SCAN with a U was mostly too narrow, by up to 1.8 eV.", "r²SCAN+U can choose the wrong magnetic order, or give one to a crystal that really has none."], "values": {"has_imaginary_modes": false, "highest_frequency_cm-1": 1605, "optical_frequencies_at_gamma_cm-1": [96, 120, 123, 139, 181, 202, 208, 212, 223, 272, 295, 306, 312, 333, 354, 693, 713, 716, 718, 842, 850, 1097, 1113, 1405, 1430, 1457, 1457], "highest_longitudinal_frequency_at_gamma_cm-1": 1595, "frequencies_at_zone_boundary_cm-1": {"q = (0, 0, 1/2)": [60, 60, 108, 108, 122, 122, 169, 169, 220, 220, 234, 234, 277, 277, 291, 291, 368, 368, 703, 703, 719, 719, 848, 848, 1106, 1106, 1433, 1433, 1490, 1490], "q = (0, 1/2, 0)": [63, 100, 104, 117, 147, 153, 179, 181, 205, 235, 243, 254, 256, 274, 303, 318, 323, 359, 698, 707, 710, 710, 842, 851, 1100, 1111, 1417, 1451, 1452, 1605], "q = (1/2, 0, 0)": [94, 129, 145, 146, 150, 158, 163, 194, 202, 205, 220, 245, 255, 268, 285, 290, 335, 366, 699, 714, 716, 718, 845, 855, 1099, 1113, 1419, 1428, 1442, 1537], "q = (1/2, 1/2, 1/2)": [96, 96, 110, 110, 147, 147, 170, 170, 187, 187, 249, 249, 251, 251, 309, 309, 353, 353, 701, 701, 717, 717, 851, 851, 1104, 1104, 1452, 1452, 1479, 1479], "q = (1/2, 1/2, 0)": [102, 123, 136, 144, 161, 161, 175, 176, 198, 219, 225, 225, 263, 264, 271, 292, 320, 373, 703, 708, 708, 718, 847, 854, 1098, 1112, 1448, 1453, 1457, 1520], "q = (0, 1/2, 1/2)": [105, 105, 127, 127, 150, 150, 184, 184, 202, 202, 241, 241, 278, 278, 303, 303, 351, 351, 700, 700, 713, 713, 847, 847, 1106, 1106, 1403, 1403, 1547, 1547], "q = (1/2, 0, 1/2)": [108, 108, 127, 127, 155, 155, 178, 178, 199, 199, 232, 232, 250, 250, 316, 316, 345, 345, 708, 708, 715, 715, 852, 852, 1105, 1105, 1418, 1418, 1486, 1486]}, "dispersion_cm-1": {"(ζ, 0, 0)": {"ζ = 0": [0, 0, 0, 96, 123, 138, 139, 181, 208, 212, 216, 223, 295, 297, 306, 333, 354, 365, 693, 713, 716, 718, 845, 850, 1097, 1113, 1430, 1457, 1457, 1530], "ζ = 1/4*": [67, 88, 126, 133, 143, 149, 168, 194, 196, 201, 215, 216, 264, 288, 291, 314, 358, 360, 705, 705, 715, 718, 845, 853, 1105, 1106, 1429, 1438, 1449, 1534], "ζ = 1/2": [94, 129, 145, 146, 150, 158, 163, 194, 202, 205, 220, 245, 255, 268, 285, 290, 335, 366, 699, 714, 716, 718, 845, 855, 1099, 1113, 1419, 1428, 1442, 1537]}, "(0, ζ, 0)": {"ζ = 0": [0, 0, 0, 96, 120, 123, 139, 181, 202, 208, 223, 272, 295, 295, 306, 312, 333, 384, 693, 713, 716, 720, 842, 850, 1097, 1113, 1405, 1430, 1457, 1595], "ζ = 1/4*": [40, 71, 99, 115, 123, 138, 158, 170, 196, 226, 231, 253, 287, 291, 302, 314, 329, 373, 696, 711, 712, 714, 842, 850, 1098, 1113, 1411, 1441, 1454, 1600], "ζ = 1/2": [63, 100, 104, 117, 147, 153, 179, 181, 205, 235, 243, 254, 256, 274, 303, 318, 323, 359, 698, 707, 710, 710, 842, 851, 1100, 1111, 1417, 1451, 1452, 1605]}, "(0, 0, ζ)": {"ζ = 0": [0, 0, 0, 96, 123, 123, 139, 181, 208, 212, 223, 234, 275, 295, 306, 333, 354, 377, 693, 713, 716, 718, 847, 850, 1097, 1113, 1430, 1457, 1457, 1498], "ζ = 1/4*": [36, 43, 97, 102, 116, 124, 133, 184, 211, 222, 227, 232, 277, 279, 299, 320, 360, 374, 696, 709, 717, 719, 847, 849, 1100, 1111, 1430, 1442, 1474, 1497], "ζ = 1/2": [60, 60, 108, 108, 122, 122, 169, 169, 220, 220, 234, 234, 277, 277, 291, 291, 368, 368, 703, 703, 719, 719, 848, 848, 1106, 1106, 1433, 1433, 1490, 1490]}}, "density_of_states": {"bin_width_cm-1": 100, "percent_of_modes": [5, 25, 20, 11, 0, 0, 2, 12, 7, 0, 1, 6, 0, 0, 10, 3, 0]}, "mean_frequency_cm-1": 547, "mean_frequency_by_element_cm-1": {"Mn": 182, "C": 1013, "O": 513}, "debye_temperature_of_the_mean_frequency_K": 1049, "widest_gap_cm-1": 309, "branch_groups": [{"branches": 18, "range_cm-1": [0, 384], "kinetic_energy_percent": {"O": 60, "Mn": 33}}, {"branches": 4, "range_cm-1": [693, 720], "kinetic_energy_percent": {"O": 92}}, {"branches": 2, "range_cm-1": [842, 857], "kinetic_energy_percent": {"C": 76, "O": 24}}, {"branches": 2, "range_cm-1": [1097, 1113], "kinetic_energy_percent": {"O": 100}}, {"branches": 4, "range_cm-1": [1400, 1605], "kinetic_energy_percent": {"C": 73, "O": 27}}], "zero_point_energy_meV_per_atom": 101.7, "vibrational_free_energy_meV_per_atom": {"50 K": 102, "100 K": 100, "200 K": 92, "298 K": 77, "600 K": 0, "1000 K": -150}, "vibrational_entropy_J_per_K_mol_atoms": {"50 K": 1.0, "100 K": 4.5, "200 K": 11.7, "298 K": 17.5, "600 K": 30.3, "1000 K": 41.5}, "isochoric_heat_capacity_J_per_K_mol_atoms": {"50 K": 2.7, "100 K": 7.7, "200 K": 12.9, "298 K": 15.8, "600 K": 20.7, "1000 K": 23.0}, "isochoric_specific_heat_at_298_K_J_per_g_K": 0.688, "mean_on_site_force_constant_N_per_m": {"Mn": 130, "C": 896, "O": 397}, "rms_displacement_along_one_axis_at_298_K_Å": {"Mn": 0.088, "C": 0.082, "O": 0.105}, "rms_displacement_along_one_axis_at_0_K_Å": {"Mn": 0.045, "C": 0.051, "O": 0.062}, "rms_displacement_by_axis_at_298_K_Å": {"Mn": {"a": 0.09, "b": 0.089, "c": 0.088}, "C": {"a": 0.085, "b": 0.081, "c": 0.085}, "O": {"a": 0.113, "b": 0.1, "c": 0.11}}}, "measured": ["Measured on MnCO3 (R-3c): heat capacity 19.48 cal/(mol K), or 16.3 J/(K·mol of atoms) (298 K, natural).", "Measured on MnCO3 (R-3c): heat capacity 81.5 J/(mol K) (298.15 K, evaluated table of thermochemical data).", "Measured on MnCO3 (rhodochrosite (calcite type), R-3c): highest zone-centre phonon 1419 cm⁻¹ (300 K, Raman spectroscopy).", "Measured on MnCO3 (R-3c): highest zone-centre phonon 1414 cm⁻¹ (single crystal, Raman).", "Measured on MnCO3 (rhodochrosite, R-3c): standard entropy 23.9 cal/(mol K) (298.15 K).", "Measured on MnCO3 (R-3c): standard entropy 98 J/(mol K) (298.15 K, evaluated table of thermochemical data)."], "structure": {"cell": {"a": 3.81, "b": 4.796, "c": 6.105, "beta": 106.09}, "sites": [["Mn", "2e", 0, 0.1864, 0.25], ["C", "2f", 0.5, 0.6859, 0.25], ["O", "2f", 0.5, 0.4174, 0.25], ["O", "4g", 0.2365, 0.1789, 0.6158]], "relaxed_in": "r²SCAN+U (U = 1.7 eV on Mn)", "starting_structure": "a calculated one from the Materials Project"}, "ground_state": {"method": "r²SCAN+U", "program": "dft", "energy_above_hull_meV_per_atom": 35, "magnetic_order": "antiferromagnetic"}, "notes_on_the_results": {"notes": ["The zone's boundary is listed only where a wave doubles the cell. The softest mode there has 60% of its kinetic energy on Mn and 32% on O.", "The forces are those of its calculated antiferromagnetic order at 0 K.", "The remaining notes are on the crystal's structure and ground state.", "The crystal's relaxation began in space group P-1 with 10 atoms in the primitive cell, and ended within 0.03 Å of the higher symmetry of space group P2/c.", "The crystal lies 35 meV per atom above another structure of this formula, a measured one (COD 2101387) in space group R-3c."]}, "run_times": {"this_property": ["r²SCAN+U single point (20 atoms, 48 k-points, spin-polarised): 18 s on 4 vCPUs (AMD EPYC).", "r²SCAN+U single point, 75 runs (spin-polarised): from 7 s (20 atoms, 48 k-points) to 26 s (40 atoms, 24 k-points) on 16 vCPUs (AMD EPYC), summing to 20 min.", "PBEsol+U single point (20 atoms, 48 k-points, spin-polarised): 13 s on 4 vCPUs (AMD EPYC).", "PBEsol+U single point (20 atoms, 200 k-points, spin-polarised): 13 s on 16 vCPUs (AMD EPYC).", "PBEsol+U relaxation (20 atoms, 48 k-points, spin-polarised, 8 steps): 14 s on 16 vCPUs (AMD EPYC).", "PBEsol+U single point with band energies, 3 runs (20 atoms, 200 k-points, spin-polarised): from 11 s (bands at 40 k-points) to 20 s (bands at 100 k-points) on 16 vCPUs (AMD EPYC), summing to 44 s.", "PBEsol+U DFPT permittivity and Born charges with their ground state (20 atoms, 48 k-points, spin-polarised): 2.0 min on 16 vCPUs (AMD EPYC).", "phonopy, phonon spectrum and thermal properties from given force constants (10 atoms): 4 s on 4 vCPUs (AMD EPYC).", "phonopy, phonon density of states from given force constants (10 atoms): 2 s on 4 vCPUs (AMD EPYC).", "phonopy, phonon dispersion from given force constants (10 atoms): 2 s on 4 vCPUs (AMD EPYC).", "Together these used 6.4 vCPU-hours."]}}